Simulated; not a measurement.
{"property": "migration barrier, by several methods", "host": "Y2O3", "host_structure": "bixbyite", "defect": "interstitial S", "charge": -2, "unpaired_electrons": 0, "definition": "The highest point of the lowest path that was found on which the guest can travel without end in at least one direction, counted from the defect's lowest form (a form is a relaxed local minimum), at a fixed charge and spin. As for diffusion in equilibrium, the path needn't pass through that form, though a guest that starts there has to get out of it first. The guest may take a host atom's site while that atom stays beside it (within 3.3 Å for the lowest form, unless the path has a lower one, and about 4.7 Å on the way, or 0.3 Å more in the larger cell). It leaves out the energy to form the defect, and any trapping at others. That path is r²SCAN's, for travel in all three dimensions. A rough first look in r²SCAN tried the charges +2, 0 and −2. This one was taken as the lowest of those over part of the gap. It needn't be the stable one at a given Fermi level.", "in_every_method": "The structures are r²SCAN's, in fixed supercells on the host's r²SCAN lattice, and the other methods' values are at those. A method shares the doubts of those that it builds on. There is no zero-point, thermal or spin–orbit term, and the two functionals have no added dispersion term. The values are for supercells with no spin polarisation, and a state with opposite moments on two parts of the defect can be lower. A charged cell has a uniform background, and no correction, which would nearly cancel in a barrier.", "check_against_measurements": "The only measured barriers of interstitials in oxides were of H, Li and He in TiO₂, SnO₂ and In₂O₃. The methods agreed far better with each other than with those. The search can miss a lower form or path, which no later method would mend, and a measured barrier can include trapping or be along a harder direction.", "methods": [{"method": "r²SCAN", "program": "dft", "how": "Plane-wave PAW DFT, on the host's r²SCAN lattice, with the supercell fixed and all atoms free. Forms were relaxed from many starts and joined by climbing-image elastic bands, in r²SCAN at 420 eV, in 80 sites with one mean-value k-point. The search then went on from its low forms and hops in 320 sites with the Γ point. In all it took 138 relaxations and 78 bands in r²SCAN. r²SCAN's barrier is from single points on the deciding structures, at 520 eV with one mean-value k-point. Those runs were made earlier, and aren't among the times below.", "known_error": "It missed 5 measured barriers in oxides by 0.42 eV on average (at worst 1.16 too low).", "doubts": ["Some of these results are doubtful; see the notes after them."], "barrier_eV": 1.69, "notes_on_the_results": {"doubts": ["In r²SCAN a form with the displaced host atom further from the guest, or the host further rearranged, lies up to 1.1 eV below the lowest compact form. It isn't the zero here, so the barrier may be too low by that much, or the defect may break up before it travels."]}}, {"method": "HSE06", "program": "dft", "how": "r²SCAN's value, plus the change from r²SCAN to HSE06 in self-consistent single points, in 80 sites at 520 eV with one mean-value k-point.", "known_error": "It missed 5 measured barriers in oxides by 0.44 eV on average (at worst 1.17 too low).", "barrier_eV": 1.63}, {"method": "RPA+ on r²SCAN's orbitals", "program": "dft", "how": "r²SCAN's value, plus the change from r²SCAN to exact exchange with random-phase correlation and a local short-range correction, evaluated once on r²SCAN's orbitals. That is for the whole cell of 80 sites at 500 eV, without the cores' correlation, at the one k-point (½, ½, 0).", "known_error": "It missed 5 measured barriers in oxides by 0.47 eV on average (at worst 1.16 too low). Another k-point moved its change by up to 0.24 eV in a test with a small gap, and by 0.03 or less in four others.", "barrier_eV": 1.78, "each_run_with_its_scf": ["18.4 minutes on 32 vCPUs, with 19 GiB", "16.2 minutes on 32 vCPUs, with 19 GiB"]}, {"method": "RPA+ on HSE06's orbitals", "program": "dft", "how": "HSE06's value, plus the change from HSE06 to exact exchange with random-phase correlation and a local short-range correction, evaluated once on HSE06's orbitals. That is for the whole cell of 80 sites at 500 eV, without the cores' correlation, at the one k-point (½, ½, 0).", "known_error": "It missed 5 measured barriers in oxides by 0.47 eV on average (at worst 1.16 too low). Other k-points moved its change by up to 0.05 eV in five hops in Si and Ge.", "barrier_eV": 1.78, "each_run_with_its_scf": ["23.5 minutes on 32 vCPUs, with 22 GiB", "20.5 minutes on 32 vCPUs, with 22 GiB"]}, {"method": "CCSD(T) embedded in RPA+", "program": "dft", "how": "The value in RPA+ on HSE06's orbitals, plus the change when coupled cluster with singles, doubles and perturbative triples replaces it for a region around the defect, in the same cell and at the same k-point. It keeps about 8 to 11 virtual natural orbitals for each occupied one, with an MP2 correction for more. The rest of the crystal stays in RPA+.", "known_error": "It missed 5 measured barriers in oxides by 0.46 eV on average (at worst 1.13 too low). A larger region or more virtual orbitals moved it by up to 0.03 eV in five simple closed-shell hops.", "why_null": "It wasn't run, since a region of whole shells, with all the nearest neighbours of the atoms that change, would have over about 48 occupied orbitals, the limit that was set for these machines' memory.", "barrier_eV": null}], "structures": {"about": "r²SCAN's places in the smaller cell, in Å, of the atoms near the change, at the minimum and then at the saddle, where like atoms are paired by nearness. The saddle needn't lie beside the minimum, so the arrows needn't show a single hop, and an atom's periodic image may be nearer to the guest than the place that is shown.", "unit_cell_ang": [[10.609, 0.0, 0.0], [0.0, 10.609, 0.0], [0.0, 0.0, 10.609]], "supercell_ang": [[0.0, 10.609, 0.0], [10.609, 0.0, 0.0], [0.0, 0.0, -10.609]], "atoms": ["S 0.00 0.00 0.00 → -0.17 -1.02 -0.60", "O -0.16 1.99 -2.35 → -0.15 1.81 0.14", "O -0.18 -0.61 -2.76 → -0.12 1.75 -2.53", "O 0.26 -3.36 0.18 → 1.74 -3.61 -0.03", "Y 1.19 -1.90 -1.50 → 1.77 -2.21 -1.51", "Y 1.33 -5.02 1.35 → 1.48 -5.12 1.36", "Y -1.31 3.33 -3.63 → -1.29 3.29 -3.64", "Y 1.29 3.21 -1.25 → 1.17 3.07 -1.14", "Y 1.15 0.82 -3.82 → 1.35 0.93 -3.95", "Y -1.20 -1.94 -4.20 → -1.30 -2.04 -4.27", "Y -1.29 3.19 1.66 → -1.18 3.14 1.59", "Y -1.75 0.55 -1.65 → -1.70 0.91 -1.22", "Y -1.33 -2.05 1.06 → -1.67 -1.88 1.22", "Y 1.70 0.43 1.67 → 1.25 0.38 1.24", "Y -0.98 -4.71 -1.28 → -0.93 -4.64 -1.38", "O 0.41 -0.66 -5.30 → 0.29 -0.68 -5.11", "O -2.75 -1.14 -2.79 → -2.50 -0.99 -2.72", "O 0.36 1.91 2.61 → 0.41 1.82 2.71", "O -2.53 2.28 0.03 → -2.72 2.40 0.14", "O -0.19 -3.27 -2.69 → -0.03 -3.16 -2.77", "O 2.51 1.95 0.29 → 2.55 1.81 0.21", "O 2.70 -5.84 -0.24 → 2.74 -6.11 -0.28", "O 2.53 -0.65 -2.81 → 2.59 -0.67 -2.97", "O 0.33 4.63 -2.76 → 0.28 4.61 -2.78", "O 2.43 -3.47 2.49 → 2.36 -3.47 2.63", "O -0.19 2.20 -5.21 → -0.15 2.25 -5.23", "O -0.15 4.32 0.11 → -0.19 4.59 0.12", "O -3.00 1.92 -2.92 → -2.97 1.98 -2.80", "O 2.68 -3.49 -2.34 → 2.90 -3.70 -2.67", "O -2.60 -3.56 -0.23 → -2.49 -3.49 -0.16", "O -0.11 -1.10 2.68 → -0.23 -0.99 2.63", "O 2.76 2.19 -2.65 → 2.77 2.21 -2.67", "O 2.93 -0.94 0.16 → 2.95 -0.92 -0.02", "Y 4.29 -4.70 -1.32 → 4.21 -4.72 -1.24", "O -2.96 -0.70 0.11 → -3.05 -0.57 0.22", "Y 4.03 -2.09 1.70 → 3.88 -2.09 1.61"]}, "run_times": ["r²SCAN single point, in the DFT code, 2 runs (81 atoms): 12 s each on 16 vCPUs (AMD EPYC).", "HSE06 single point, in the DFT code, 2 runs (81 atoms): 57 to 58 s each on 16 vCPUs (AMD EPYC).", "RPA+ single point on r²SCAN's orbitals, in the DFT code, 2 runs (81 atoms): 976 to 1,105 s each on 32 vCPUs (AMD EPYC).", "RPA+ single point on HSE06's orbitals, in the DFT code, 2 runs (81 atoms): 1,232 to 1,412 s each on 32 vCPUs (AMD EPYC)."]}